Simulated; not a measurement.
{"formula": "Pb2ZrTiO6", "space_group": "R3m", "property": "a dopant's or impurity's charge states, levels and formation energy", "of": {"defect": "In on Pb's site", "site": ["Pb", "3a", 0, 0, 0.4975]}, "series": ["Guests on Pb's site in Pb2ZrTiO6 (R3m)", "In on Pb's site in different crystals"], "results": {"r²SCAN": {"method": {"name": "r²SCAN supercell at one k-point, searched from several starting structures in PBEsol, corrected for its size, and set against HSE06's band edges, with the energies of the states that are stable or nearly so from a larger supercell of 130 atoms", "program": "VASP 6.6.1 for the supercells and the alignment of the band edges, and our DFT code for the host's permittivities, gap in HSE06 and competing phases, with our own scripts for the search, the relaxations and the size correction", "known_error": "As it's run here, 23 levels of single acceptors were 0.20 eV from measured ones on average, or 48% of their mean depth, and mostly too deep. It gave no value for 1 more, which may be the harder ones. The tests of the method as it's run here weren't blind: the calculation, and our rules for which values count, were refined after results on those cases had been seen, though nothing was fitted to them. With earlier builds and no larger supercell, a blind test missed our pass mark on 15 acceptors, whose depths were 0.20 eV from measured ones on average (75% of the mean depth), and mostly too large. Formation energies were checked only for 8 interstitial 3d metals in Si, and were 0.43 eV (16%) from measured ones on average, and mostly too low.", "formation_energies": "They are VASP's, all lowered by 0.01 eV, which is our DFT code's difference from it on single points at a charge of +1, each with its own elements. That is because VASP's PAW files here are lighter."}, "values": {"host_band_gap_in_HSE06_eV": 3.88, "stable_charges": [1, -1], "transition_levels": [{"charges": "+1/-1", "above_valence_band_eV": 2.3, "below_conduction_band_eV": 1.58}], "formation_energy_with_fermi_level_at_valence_band_top_eV": {"+1": -0.62, "0": 1.99, "-1": 3.97}, "formation_energy_with_fermi_level_in_mid_gap_eV": 1.32, "growth_for_these_energies": {"favours_the_defect": "most", "chemical_potentials_from_elements_at_0_K_eV": {"In": -0.89, "Pb": 0.0}, "in_equilibrium_with": ["the phases into which the crystal would decompose, in its place", "elemental Pb", "solid PbO from the Materials Project", "solid In₂O₃ from the Materials Project"]}, "capture_of_a_carrier": {"charge_before": -1, "captures": "hole", "zero_phonon_line_eV": 1.98, "relaxation_energy_eV": 1.02, "mean_phonon_energy_meV": null, "huang_rhys_factor": null, "classical_barrier_to_nonradiative_capture_eV": null, "emission_peak_if_radiative_eV": 0.97, "emission_width_at_300_K_eV": null}}, "bader_charges": {"method": "Bader's partition of r²SCAN's density in our DFT code, on VASP's structures and spins, in units of e. They are usually much smaller than formal charges.", "by_the_cell's_charge": {"+1": {"guest": 1.94, "atom_that_it_replaces": 1.4, "nearest_neighbours": [{"element": "O", "count": 6, "mean_charge": -1.3, "in_the_perfect_crystal": -1.3}]}, "−1": {"guest": 0.82, "atom_that_it_replaces": 1.4, "nearest_neighbours": [{"element": "O", "count": 10, "mean_charge": -1.3, "in_the_perfect_crystal": -1.3}]}}}, "second_code": {"method": "Our DFT code repeated the stable states in r²SCAN as single points on VASP's structures and spins, with its own PAW files and its own energies of the elements. It then searched each for a lower electronic state, with the spin free and the atoms held. The structures, the band edges, any change in a larger supercell and any hydrogen-like estimate are taken from the first calculation, so those aren't checked.", "levels_above_valence_band": {"(+1/−1)": {"VASP_eV": 2.3, "dft_eV": 2.29, "difference_as_percent_of_the_gap": -0.1}}, "formation_energy_from_the_elements_in_mid_gap": {"VASP_eV": 0.44, "dft_eV": 0.42, "difference_as_percent": -3.0}, "search_by_charge": {"+1": "It found no state more than 0.05 eV lower.", "−1": "It found no state more than 0.05 eV lower."}}}, "HSE06": {"method": {"name": "HSE06 supercell at one k-point, with the atoms relaxed from where r²SCAN left them after a search in PBEsol, and corrected for its size, with r²SCAN's changes of energy in a larger supercell of 130 atoms", "program": "Our DFT code, after the semilocal runs in VASP 6.6.1, with our own scripts for the search, the relaxations and the size correction", "known_error": "As it's run here, 22 levels of single acceptors were 0.12 eV from measured ones on average, or 29% of their mean depth. It gave no value for 2 more, which may be the harder ones. The tests of the method as it's run here weren't blind: the calculation, and our rules for which values count, were refined after results on those cases had been seen, though nothing was fitted to them."}, "values": {"host_band_gap_eV": 3.92, "stable_charges": [1, -1], "transition_levels": [{"charges": "+1/-1", "above_valence_band_eV": 2.17, "below_conduction_band_eV": 1.74}]}}, "DD-RSH-CAM": {"method": {"name": "DD-RSH-CAM supercell at one k-point, with the atoms relaxed from where r²SCAN left them after a search in PBEsol, and corrected for its size, with r²SCAN's changes of energy in a larger supercell of 130 atoms", "program": "Our DFT code, after the semilocal runs in VASP 6.6.1, with our own scripts for the search, the relaxations and the size correction", "known_error": "As it's run here, 20 levels of single acceptors were 0.53 eV from measured ones on average, or 122% of their mean depth, and mostly too deep. We count that as a miss. It gave no value for 4 more, which may be the harder ones. The tests of the method as it's run here weren't blind: the calculation, and our rules for which values count, were refined after results on those cases had been seen, though nothing was fitted to them."}, "values": {"host_band_gap_eV": 4.42, "stable_charges": [1, 0, -1], "transition_levels": [{"charges": "+1/0", "above_valence_band_eV": 2.34, "below_conduction_band_eV": 2.08}, {"charges": "0/-1", "above_valence_band_eV": 2.4, "below_conduction_band_eV": 2.02}]}}}, "agreement": "The functionals r²SCAN, HSE06 and DD-RSH-CAM agree that this defect can turn positive (a donor level) or negative (an acceptor level), but not on its charges: in r²SCAN and HSE06 it is stable at a charge of +1 and −1; in DD-RSH-CAM at +1, 0 and −1. A level counts here however deep it is, and needn't dope the crystal. The one level that can be compared is (+1/−1): r²SCAN and HSE06 put it 59% and 55% of the way up their gaps, and differ by 4% of the gap. These results aren't independent: the hybrids start from r²SCAN's structures and spins, or from each other's, and try no other charge, and r²SCAN takes HSE06's band edges.", "formation_energy_from_the_elements_in_mid_gap": {"about": "The guest comes from its element at 0 K, and any atom that it replaces returns to its own, so no compound limits their chemical potentials. The Fermi level is in the middle of HSE06's gap, and each method has its own lowest charge there. The elements have r²SCAN's structures and magnetic orders in each method, but for weak moments and moves worth under 0.05 eV, and any change that r²SCAN found in a larger supercell is added in each. Unless it's noted otherwise, the r²SCAN and rev-vdW-DF2 values are VASP's, shifted by our DFT code's difference from it on single points in r²SCAN. The HSE06 value comes from the same code and supercells as its levels, with no dispersion forces. The rev-vdW-DF2 value comes from single points in VASP on r²SCAN's structures and spins, at each charge within 0.5 eV of the lowest in r²SCAN. HSE06's and rev-vdW-DF2's formation energies haven't been checked against measurements.", "r²SCAN": {"program": "VASP, shifted towards our DFT code", "charge": 1, "energy_eV": 0.42}, "HSE06": {"program": "our DFT code", "charge": 1, "energy_eV": 0.63, "by_charge_with_fermi_level_at_valence_band_top_eV": {"+1": -1.33, "−1": 3.02}}, "rev-vdW-DF2": {"program": "VASP, shifted towards our DFT code", "charge": 1, "energy_eV": 0.51}, "agreement": {"on_the_sign": "they agree", "spread_eV": 0.21, "spread_as_percent_of_the_mean_size": 40}}, "explaining_quantities": {"about": "These are for the first supercell, and the charges that came out stable, except those whose energy is only an estimate. Each functional relaxes from the last one's structure, and stops once it's predicted to gain under 8 meV more (16 in r²SCAN, after its first step), so distances may be a few hundredths of an Å off its own minimum, or still the last one's. One k-point can split bonds that should be equal, by as much as 6% for a soft centre in a narrow gap, and so a splitting of that size doesn't show a real distortion. A guest's move off its site may be false too. Orbitals are Kohn–Sham ones at the supercell's one k-point, which misses the band edges, and count from that functional's own valence-band top with no correction for the cell's charge, so they aren't transition levels. The nearest atoms needn't all be bonded.", "host_band_edges_on_r²SCAN's_structure_with_the_mean_potentials_aligned": {"r²SCAN": {"valence_band_top_eV": 0.0, "conduction_band_bottom_eV": 2.99}, "HSE06": {"valence_band_top_eV": -0.43, "conduction_band_bottom_eV": 3.45}}, "host_static_permittivity_in_r²SCAN_principal_values": [30.0, 177.4, 177.4], "r²SCAN": {"moments_and_shares": "within VASP's atomic spheres", "nearest_atoms_of_the_replaced_atom_Å": {"O": [2.5, 2.5, 2.5, 2.88, 2.89, 2.89, 2.91, 2.91, 2.91]}, "by_charge": {"+1": {"nearest_atoms_Å": {"O": [2.25, 2.25, 2.26, 2.3, 2.33, 2.33, 3.25, 3.26], "Zr": [3.13]}, "guest_off_its_site_Å": 0.2, "largest_move_of_a_host_atom_Å": 0.73, "the_cell's_moment_μB": 0, "highest_filled_orbital": {"eV": -0.13, "percent_on_the_guest": 0}, "lowest_empty_orbital": {"eV": 2.98, "percent_on_the_guest": 13}}, "-1": {"no_atom_moved_in_this_functional": true, "nearest_atoms_Å": {"O": [2.66, 2.66, 2.67, 2.95, 2.96, 2.96, 2.96, 2.98, 2.98, 3.24, 3.25, 3.25]}, "guest_off_its_site_Å": 0.11, "largest_move_of_a_host_atom_Å": 0.09, "the_cell's_moment_μB": 0, "highest_filled_orbital": {"eV": 1.0, "percent_on_the_guest": 50}, "lowest_empty_orbital": {"eV": 3.07, "percent_on_the_guest": 0}}}}, "HSE06": {"moments_and_shares": "Hirshfeld's and Voronoi's, in our DFT code", "nearest_atoms_of_the_replaced_atom_Å": {"O": [2.47, 2.47, 2.48, 2.89, 2.9, 2.9, 2.92, 2.92, 2.93]}, "by_charge": {"+1": {"nearest_atoms_Å": {"O": [2.26, 2.27, 2.27, 2.28, 2.31, 2.31, 3.24, 3.25], "Zr": [3.12]}, "guest_off_its_site_Å": 0.18, "largest_move_of_a_host_atom_Å": 0.72, "the_cell's_moment_μB": 0, "highest_filled_orbital": {"eV": -0.18, "percent_on_the_guest": 0}, "lowest_empty_orbital": {"eV": 3.83, "percent_on_the_guest": 22}}, "-1": {"nearest_atoms_Å": {"O": [2.62, 2.64, 2.64, 2.94, 2.95, 2.97, 2.97, 2.98, 2.99, 3.28]}, "guest_off_its_site_Å": 0.1, "largest_move_of_a_host_atom_Å": 0.1, "the_cell's_moment_μB": 0, "highest_filled_orbital": {"eV": 1.11, "percent_on_the_guest": 48}, "lowest_empty_orbital": {"eV": 4.03, "percent_on_the_guest": 0}}}}, "DD-RSH-CAM": {"moments_and_shares": "Hirshfeld's and Voronoi's, in our DFT code", "nearest_atoms_of_the_replaced_atom_Å": {"O": [2.44, 2.45, 2.45, 2.89, 2.9, 2.9, 2.92, 2.92, 2.93]}, "by_charge": {"+1": {"nearest_atoms_Å": {"O": [2.25, 2.28, 2.28, 2.28, 2.3, 2.31, 3.22, 3.22], "Zr": [3.1]}, "guest_off_its_site_Å": 0.17, "largest_move_of_a_host_atom_Å": 0.7, "the_cell's_moment_μB": 0, "highest_filled_orbital": {"eV": -0.2, "percent_on_the_guest": 0}, "lowest_empty_orbital": {"eV": 4.27, "percent_on_the_guest": 27}}, "0": {"nearest_atoms_Å": {"O": [2.22, 2.23, 2.26, 2.35, 3.0, 3.01, 3.02, 3.2], "Ti": [3.22]}, "guest_off_its_site_Å": 0.62, "largest_move_of_a_host_atom_Å": 0.21, "the_cell's_moment_μB": 1, "moment_on_the_guest_μB": 0.55, "highest_filled_orbital": {"eV": 1.5, "percent_on_the_guest": 51}, "lowest_empty_orbital": {"eV": 3.64, "percent_on_the_guest": 48}}, "-1": {"nearest_atoms_Å": {"O": [2.6, 2.61, 2.61, 2.95, 2.96, 2.96, 2.97, 2.98, 2.99]}, "guest_off_its_site_Å": 0.1, "largest_move_of_a_host_atom_Å": 0.1, "the_cell's_moment_μB": 0, "highest_filled_orbital": {"eV": 1.28, "percent_on_the_guest": 50}, "lowest_empty_orbital": {"eV": 4.71, "percent_on_the_guest": 0}}}}}, "structure": {"host": {"relaxed_in": "r²SCAN", "relaxed_by": "our DFT code", "cell": {"a": 5.734, "c": 14.243}, "sites": [["Pb", "3a", 0, 0, 0], ["Pb", "3a", 0, 0, 0.4975], ["Zr", "3a", 0, 0, 0.7297], ["Ti", "3a", 0, 0, 0.2297], ["O", "9b", 0.1667, 0.8333, 0.2936], ["O", "9b", 0.1768, 0.8232, 0.7988]], "starting_structure": "a calculated one from the Materials Project"}, "defect_in_r²SCAN": {"supercell_vectors_Å": [[5.734, -6.621, -4.748], [-2.867, 8.276, -4.748], [5.734, 6.621, 4.748]], "the_16_nearest_atoms_from_the_guest_by_charge_Å": {"+1": [["O", -2.15, 0.03, -0.67], ["O", 1.04, -1.89, -0.64], ["O", 1.11, 1.86, -0.62], ["O", -1.24, 1.03, 1.64], ["O", -0.26, -1.62, 1.66], ["O", 1.54, 0.56, 1.66], ["Zr", 0.01, 0.01, 3.13], ["O", 3.19, 0.13, -0.62], ["O", -1.7, 2.71, -0.61], ["O", -1.49, -2.85, -0.63], ["Ti", 2.89, 1.6, 0.76], ["Ti", -2.84, 1.72, 0.77], ["Ti", -0.05, -3.32, 0.76], ["O", -0.22, 1.65, -3.09], ["O", 1.53, -0.66, -3.1], ["O", -1.33, -1.04, -3.11]], "-1": [["O", 1.48, 0.85, 2.04], ["O", -0.01, -1.71, 2.04], ["O", -1.5, 0.84, 2.04], ["O", 1.56, 2.48, -0.31], ["O", -1.57, 2.49, -0.31], ["O", 2.95, 0.11, -0.32], ["O", 1.37, -2.61, -0.3], ["O", -2.96, 0.11, -0.31], ["O", -1.4, -2.62, -0.3], ["O", 1.44, -0.82, -2.78], ["O", -1.45, -0.83, -2.79], ["O", -0.01, 1.67, -2.79], ["Zr", 0.0, 0.0, 3.39], ["Ti", 2.85, 1.65, 1.06], ["Ti", -2.86, 1.65, 1.06], ["Ti", 0.01, -3.31, 1.06]]}}}, "notes": {"on all the methods": ["Charges from +1 to −1 were calculated, in a supercell of 60 atoms whose images lie 10.0 Å apart. There, at one mean-value k-point, away from Γ, VASP relaxed 50 defect structures with PBEsol, and then, with r²SCAN, the best at each charge that the defect held. A relaxation stops, often at its first step in the second functional, once it is predicted to gain under 4 meV more in the first or 8 meV in the second (16 after its first step), and that gain is counted. One that runs out of steps may have up to 50 meV left. The size correction (after Kumagai and Oba) uses a static permittivity of 30 to 177 by axis. Of the structures in PBEsol, 20 began from random distortions on the reported site, at charges of +1, 0 and −1, and one of these came to no usable end. Where PBEsol left other forms near the best there, the lowest few were relaxed in r²SCAN too. Last, three in PBEsol began from the best structure of a nearby charge. That stage, with its finds carried to nearby charges, lowered the first supercell's own state by 0.20 eV at +1. Each of two sites of Pb had its own search through the charges. The numbers here are for the site Pb2, on which the defect costs least in r²SCAN, to within 0.05 eV, at a charge of +1.", "The levels on the other site are only for information, and are from r²SCAN's energies in the first supercell, counted from HSE06's valence-band top. On Pb1 it costs 0.18 eV more in mid-gap, and has (+1/−1) at 2.18 eV.", "Only the nearest neighbours are listed, so longer bonds may be left out.", "An element's sites are numbered in the order in which the structure lists them.", "Every value leaves out spin–orbit coupling, which in r²SCAN narrows the host's gap by 0.03 eV (1%).", "The host was relaxed with its symmetry kept. On a coarser k-mesh that both codes took, VASP's gap with the supercell's PAW files differs from our DFT code's in HSE06 by −0.056 eV (−1.4%), and in DD-RSH-CAM by +0.013 eV (+0.3%). The conduction-band bottom is set by our DFT code's gap, so depths below it from VASP's cells would change by as much against VASP's own.", "DD-RSH-CAM's share of exact exchange comes from the electronic permittivity in r²SCAN, and wasn't made self-consistent. Fitted to the screening in the random-phase approximation on r²SCAN's bands, its inverse range is 1.40 Å⁻¹.", "The search can still miss a lower structure. In 91 settled defects of a random sample, twelve further random starting structures at each charge that they held lowered the least energy at some Fermi level by over 0.1 eV in 11, in r²SCAN's first supercell. The median of those falls was 0.4 eV (17% of the gap), and the largest 1.9 eV. Counting unstable charges too, 27 of 424 states fell by over 0.1 eV. This record's values include no such further random structures.", "At a charge of +1, the stage with random starts replaced the search's earlier state, for a gain of under 0.5 eV. That earlier state didn't go on to any larger supercell or hybrid, where it could be the lower. ", "To scale any error here, 0.1 eV is 2.6% of this crystal's gap in HSE06. The tests and other runs of ours that the methods' notes cite mostly used earlier builds of the programs."], "on r²SCAN": ["Aligned by the mean electrostatic potential, HSE06's valence-band top lies 0.43 eV below r²SCAN's, and its conduction-band bottom 0.46 eV above r²SCAN's, whose gap is 2.99 eV with the supercell's settings. Unless it is said below, a deep level stays put while those edges move, so its depth changes by that edge's shift.", "With r²SCAN, VASP also relaxed the states that are stable or nearly so in a larger supercell, of 130 atoms whose images lie 12.8 Å apart, and corrected them likewise. That changed their energies by −0.14 eV at +1, −0.04 eV at 0 and −0.04 eV at −1. The results include those changes, while the structures and the relaxation that follows a capture are the first cell's. Any other charge takes the change of the nearest one that was repeated. Counting from the valence-band top, the first cell alone gave (+1/−1) at 2.24 eV. A still larger cell might move the formation energy by up to as much again, either way.", "The level (+1/−1) takes more than one electron at once (negative U), and there the charge 0 lies 0.31 eV higher.", "At a charge of −1, it has 10 O at 2.66 to 3.24 Å, where Pb had 10 O at 2.48 to 3.34 Å. At a charge of +1, it has 6 O at 2.25 to 2.33 Å, where Pb had 9 O at 2.48 to 2.90 Å (of which 3 O are now 3.25 to 3.28 Å away), and 3 O atoms have moved 0.7 Å towards the defect's site.", "These energies put the crystal 31 meV per atom above its competing phases of other formulas, so it is taken as level with them, which narrows the chemical potentials' range or fixes them.", "At a charge of −1 the defect can capture a hole from the valence-band top, which frees 1.98 eV. The atoms then move, by 7.5 amu^½ Å in mass-weighted distance, and give 1.02 eV to phonons, so the emission peaks at 0.97 eV. Of that relaxation, 0.31 eV is the correction for the cell's size, mostly for the ions' polarisation beyond it. The motion and its forces are only those within the cell. Any error in HSE06's gap passes into these energies. So this capture's relaxation probably includes a step from one well to another, which one pair of parabolas doesn't describe, and no phonon energy, Huang–Rhys factor, barrier or width is given. This capture is at the level (0/−1), 1.98 eV above the valence-band top and 1.90 eV below the conduction-band bottom. That isn't among the levels above, since the state at a charge of 0 misses being stable by 0.31 eV where it comes nearest. In that state, with one unpaired electron and 54% of the atoms' spin on one In, it has 5 O at 2.24 to 2.53 Å, where Pb had 9 O at 2.48 to 2.90 Å (of which 4 O are now 2.73 to 3.41 Å away), and lies 0.5 Å off the site. In our tests of an earlier version of this method in GaN, emission peaks were 0.15 to 0.9 eV too low, or 4 to 26% of its gap.", "O₂ is taken as no richer than at 1000 K and 1 bar, and all else is at 0 K. With the Fermi level less than 0.62 eV above the valence-band top its energy is below zero, so it would form until it had pushed the Fermi level back.", "In such a compound of Pb and Ti, HSE06's gap may be too wide as well as too narrow, and the levels' depths err with it. The edges' error also passes into the formation energies of charged states, and of those with a shallow or localised carrier.", "The chemical potentials rest on energies at 0 K in r²SCAN, by our DFT code, of the elements, the host and any competing phases, each relaxed within its symmetry and searched for lower magnetic states in small cells. Those phases were picked from lists of known and predicted crystals by earlier calculations and learned potentials' estimates, so one may have been missed. Unmeasured cells that seem to be only the host with a little of the guest weren't counted."], "on HSE06": ["Our DFT code then relaxed the perfect cell and three of the defect's structures in HSE06, on the same lattice. The perfect cell's atoms moved by up to 0.04 Å, which gained 0.07 eV, and the defect's structures were given the same moves beforehand. The valence-band top and the gap of 3.92 eV are HSE06's by our DFT code for the crystal's own cell, whose atoms were relaxed likewise, but on a k-mesh and with its symmetry kept. That widened the gap by 0.04 eV.", "At each structure's end our DFT code searched for a lower electronic state, with the net spin free. The atoms were held in that search, so it can miss a state that is lower only once they have moved. For the states that count it found none more than 0.03 eV lower.", "With r²SCAN, VASP also relaxed the states that are stable or nearly so in a larger supercell, of 130 atoms whose images lie 12.8 Å apart, and corrected them likewise. That changed their energies by −0.14 eV at +1, −0.04 eV at 0 and −0.04 eV at −1. HSE06 wasn't run in that cell, and its energies at those charges are given the same changes. Any other charge takes the change of the nearest one that was repeated.", "As the Fermi level rises through the gap, the defect's charge goes from +1 to −1. (+1/−1) lies 2.17 eV above the valence-band top and 1.74 eV below the conduction-band bottom. It takes more than one electron at once (negative U), and there the charge 0 lies 0.14 eV higher.", "Counting from the valence-band top, the study from r²SCAN's energies, in HSE06's gap of 3.88 eV on r²SCAN's structure, has (+1/−1) at 2.30 eV.", "At a charge of −1, it has 9 O at 2.62 to 2.99 Å, where Pb had 9 O at 2.44 to 2.92 Å. At a charge of +1, it has 6 O at 2.26 to 2.31 Å, where Pb had 9 O at 2.44 to 2.92 Å (of which 3 O are now 3.24 to 3.27 Å away), and 3 O atoms have moved 0.7 Å towards the defect's site.", "The defect's own relaxation in HSE06 gained 0.05 eV at +1, 0.19 eV at 0 and 0.00 eV at −1.", "The following capture's numbers are only for information, and aren't settled, since one of its two states isn't counted as stable. At a charge of −1 the defect can capture a hole from the valence-band top, which frees 2.03 eV. Its luminescence isn't settled, since in one parabola the forces would account for under half of the relaxation within the cell (as where a bond forms or breaks, or more rarely where one k-point sets the two states' unlike orientations apart in energy), so these numbers are only for information. The atoms then move, by 9.2 amu^½ Å in mass-weighted distance, and give 1.17 eV to phonons, so the emission peaks at 0.87 eV. Of that relaxation, 0.33 eV is the correction for the cell's size, mostly for the ions' polarisation beyond it. The motion and its forces are only those within the cell. By the forces that set off that motion, the phonons' mean energy is 35 meV, and so the Huang–Rhys factor is 33. That makes the band 0.48 eV wide at half its height in the cold, and 0.62 eV at 300 K. The two states' parabolas cross 0.16 eV up, which is the classical barrier to capture without light. Any error in HSE06's gap passes into these energies. This capture is at the level (0/−1), 2.03 eV above the valence-band top and 1.89 eV below the conduction-band bottom. That isn't among the levels above, since the state at a charge of 0 misses being stable by 0.14 eV where it comes nearest. In that state, with one unpaired electron and 55% of the atoms' spin on one In, it has 6 O at 2.23 to 3.07 Å, where Pb had 9 O at 2.44 to 2.92 Å (of which 3 O are now 3.01 to 3.56 Å away), and lies 0.6 Å off the site.", "In such a compound of Pb and Ti, HSE06's gap may be too wide as well as too narrow, and the levels' depths err with it."], "on DD-RSH-CAM": ["Our DFT code then relaxed the perfect cell and three of the defect's structures in DD-RSH-CAM, on the same lattice. The perfect cell's atoms moved by up to 0.06 Å, which gained 0.17 eV, and the defect's structures were given the same moves beforehand. The valence-band top and the gap of 4.42 eV are DD-RSH-CAM's by our DFT code for the crystal's own cell, whose atoms were relaxed likewise, but on a k-mesh and with its symmetry kept. That widened the gap by 0.05 eV. DD-RSH-CAM's share of exact exchange falls from 100% at short range to 16% at long range, which is the inverse of the crystal's electronic permittivity, and is half way between at 0.3 Å. Where a band edge is made of d levels whose shell isn't full, DD-RSH-CAM's gap can be far too wide: by 1 to 3 eV in the monoxides from MnO to NiO (Liu et al., 2020, J. Phys.: Condens. Matter 32, 015502). In our tests it is 0.7 eV too wide in TiO₂, whose shell is empty, and in LiCoO₂, whose cobalt has no moment, it is 6.5 eV where HSE06 gives 4.2.", "At each structure's end our DFT code searched for a lower electronic state, with the net spin free. The atoms were held in that search, so it can miss a state that is lower only once they have moved. For the states that count it found none more than 0.03 eV lower.", "With r²SCAN, VASP also relaxed the states that are stable or nearly so in a larger supercell, of 130 atoms whose images lie 12.8 Å apart, and corrected them likewise. That changed their energies by −0.14 eV at +1, −0.04 eV at 0 and −0.04 eV at −1. DD-RSH-CAM wasn't run in that cell, and its energies at those charges are given the same changes. Any other charge takes the change of the nearest one that was repeated.", "As the Fermi level rises through the gap, the defect's charge goes from +1 to 0, then −1. (+1/0) lies 2.34 eV above the valence-band top and 2.08 eV below the conduction-band bottom. (0/−1) lies 2.40 eV above the valence-band top and 2.02 eV below the conduction-band bottom.", "Counting from the valence-band top, the study from r²SCAN's energies, in HSE06's gap of 3.9 eV, has (+1/−1) at 2.30 eV. That puts (+1/−1) 1.58 eV below HSE06's conduction-band bottom.", "At a charge of −1, it has 9 O at 2.60 to 2.99 Å, where Pb had 9 O at 2.42 to 2.92 Å. At a charge of 0, with one unpaired electron and 55% of the atoms' spin on one In, it has 6 O at 2.22 to 3.01 Å, where Pb had 9 O at 2.42 to 2.92 Å (of which 3 O are now 3.02 to 3.58 Å away), and lies 0.6 Å off the site. At a charge of +1, it has 6 O at 2.25 to 2.31 Å, where Pb had 9 O at 2.42 to 2.92 Å (of which 3 O are now 3.22 to 3.25 Å away), and 3 O atoms have moved 0.7 Å towards the defect's site.", "The defect's own relaxation in DD-RSH-CAM gained 0.16 eV at +1, 0.32 eV at 0 and 0.01 eV at −1.", "At a charge of −1 the defect can capture a hole from the valence-band top, which frees 2.40 eV. Its luminescence isn't settled, since in one parabola the forces would account for under half of the relaxation within the cell (as where a bond forms or breaks, or more rarely where one k-point sets the two states' unlike orientations apart in energy). The atoms then move, by 9.7 amu^½ Å in mass-weighted distance. Any error in DD-RSH-CAM's gap passes into these energies.", "The charge 0 is stable by only 0.03 eV, which is within this method's error, so it may not be stable at all."]}, "run_times": ["HSE06 single point, with a search for lower states, in our DFT code, 2 runs (60 atoms): 227 to 232 s each on 8 vCPUs (AMD EPYC).", "HSE06 relaxation, with a search for lower states, in our DFT code, 6 runs (60 atoms): 218 to 2,375 s each on 8 vCPUs (AMD EPYC, Intel Xeon).", "HSE06 band edges of the host in our DFT code (10 atoms): 26 s on 16 vCPUs (AMD EPYC).", "HSE06 relaxation of the host's own cell in our DFT code (10 atoms): 149 s on 8 vCPUs (Intel Xeon).", "HSE06 band edges of the host in our DFT code (10 atoms): 80 s on 8 vCPUs (Intel Xeon).", "DD-RSH-CAM single point, with a search for lower states, in our DFT code, 2 runs (60 atoms): 562 to 829 s each on 8 vCPUs (AMD EPYC, Intel Xeon).", "DD-RSH-CAM relaxation, with a search for lower states, in our DFT code, 6 runs (60 atoms): 348 to 3,318 s each on 8 vCPUs (AMD EPYC, Intel Xeon).", "DD-RSH-CAM band edges of the host in our DFT code (10 atoms): 46 s on 16 vCPUs (AMD EPYC).", "DD-RSH-CAM relaxation of the host's own cell in our DFT code (10 atoms): 126 s on 8 vCPUs (AMD EPYC).", "DD-RSH-CAM band edges of the host in our DFT code (10 atoms): 94 s on 8 vCPUs (AMD EPYC).", "HSE06 single point of a reference in our DFT code, 2 runs (1 atoms): 18 to 26 s each on 8 vCPUs (AMD EPYC).", "r²SCAN single point, with a search for lower states, in our DFT code, 3 runs (60 atoms): 42 to 114 s each on 8 vCPUs (AMD EPYC, Intel Xeon).", "r²SCAN single point of a reference in our DFT code, 2 runs (1 atoms): 4 s each on 8 vCPUs (AMD EPYC)."]}